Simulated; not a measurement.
{"formula": "In2UI4Cl2", "space_group": "C2/m", "property": "band gap", "method": {"name": "HSE06, without phonons or spin–orbit coupling", "program": "dft", "known_error": "We have no test on such magnets, and in our tests on four magnetic dioxides of actinides HSE06 missed the measured gap by 0.3 eV on average."}, "notes": ["The least direct gap is taken within one spin.", "Spin–orbit coupling, which is left out, splits a partly filled f shell, and may change this gap markedly.", "Coordinates of k are in the reciprocal axes of the conventional cell.", "The remaining notes are on the crystal's structure and ground state.", "A partly filled 5f shell has several states in r²SCAN, and a calculation can end in one that is up to 0.1 eV per atom above the lowest, with another gap and another ranking of the magnetic orders.", "The ground state's moments on uranium are the spins alone, without the orbital moments that spin–orbit coupling brings. The real moments on uranium, and their order, may be quite different, or they may vanish.", "r²SCAN puts the filled 5f levels of uranium too high and the empty ones too low, so the real gap may be much wider than r²SCAN's, as it was by 1.5 to 2 eV in our tests of three dioxides.", "r²SCAN+rVV10 can choose the wrong magnetic order, or give one to a crystal that really has none."], "caution": "The crystal's structure or ground state is in some doubt; see the notes after the results.", "structure": {"cell": {"a": 12.997, "b": 8.243, "c": 6.379, "beta": 97.96}, "sites": [["In", "4i", 0.3181, 0, 0.7693], ["U", "2a", 0, 0, 0], ["I", "8j", 0.1129, 0.2594, 0.7814], ["Cl", "4i", 0.1499, 0, 0.3019]], "relaxed_in": "r²SCAN+rVV10", "starting_structure": "a calculated one from the Alexandria database"}, "values": {"band_gap_eV": 2.3, "gap_type": "indirect", "valence_top_at": "zone-boundary point k = (0.5, 0.5, −0.5)", "conduction_bottom_at": "Γ", "least_direct_gap_eV": 2.43, "least_direct_gap_at": "zone-boundary point k = (0.5, 0.5, −0.5)", "band_gap_with_spin_orbit_eV": null}, "ground_state": {"method": "r²SCAN+rVV10", "program": "dft", "energy_above_hull_meV_per_atom": 91, "band_gap_eV": 0.95, "band_gap_with_spin_orbit_eV": 0.8, "magnetic_order": "ferromagnetic", "kind_of_order_is_decided_in_this_method": false}, "notes_on_the_results": {"notes": ["Both edges belong to the majority spin.", "HSE06 with spin–orbit coupling isn't set up here for magnets. The change that the coupling makes in r²SCAN+rVV10 would leave a gap of 2.15 eV, but what it does to this partly filled shell there needn't hold in HSE06.", "The remaining notes are on the crystal's structure and ground state.", "The crystal's relaxation moved far from the starting structure.", "The magnetic order is undecided, since the lowest states are too close to rank with confidence.", "The gap depends on the order: in r²SCAN+rVV10 and on the same k-points, another state, with opposed spins and no net moment, has a gap that is 0.09 eV wider."]}, "run_times": {"this_property": ["HSE06 single point with band energies, 2 runs (9 atoms, 36 k-points, bands at 4 k-points, spin-polarised): 7.3 min to 2.6 h each on 16 vCPUs (Intel Xeon).", "PBEsol+U single point, 2 runs (9 atoms, 9 k-points, spin-polarised): 21 to 51 s each on 4 vCPUs (Intel Xeon).", "PBEsol+U search for the lowest filling of the orbitals (9 atoms, 9 k-points, spin-polarised, light settings): 4.7 min on 4 vCPUs (Intel Xeon).", "Together these used 43 vCPU-hours."]}}